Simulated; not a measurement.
{"formula": "Ba2NiO4", "space_group": "I4/mmm", "property": "lattice thermal conductivity", "of": {"temperature_K": 600}, "method": {"name": "the phonons' Boltzmann equation with three-phonon, four-phonon and isotope scattering but none by electrons or spins, and wave-like tunnelling between branches, on forces from r²SCAN+U", "program": "The DFT code, phono3py 4.13 and FourPhonon 1.3, with our own scripts for the force constants", "known_error": "In our tests near 300 K, some in PBEsol, crystals that were too anharmonic for this method or had imaginary modes came out at 0.3 to 4 times the measured value."}, "notes": ["The crystal is taken as perfectly ordered, and any mixing of its elements on one kind of site, as in a solid solution, would usually lower the conductivity, and greatly if their masses differ widely.", "The supercells' electrons are smeared by 0.2 eV, which weakens any anomaly that comes from the Fermi surface.", "Wavevectors q are in the reciprocal axes of the conventional cell.", "The remaining notes are on the crystal's structure and ground state.", "r²SCAN+U can choose the wrong magnetic order, or give one to a crystal that really has none."], "caution": "Some of these results are doubtful; see the notes after them.", "structure": {"cell": {"a": 3.988, "c": 13.015}, "sites": [["Ba", "4e", 0, 0, 0.3586], ["Ni", "2a", 0, 0, 0], ["O", "4c", 0, 0.5, 0], ["O", "4e", 0, 0, 0.1478]], "relaxed_in": "r²SCAN+U (U = 2.4 eV on Ni)", "starting_structure": "a calculated one from the Alexandria database"}, "values": {"conductivity_W_per_m_K": null}, "ground_state": {"method": "r²SCAN+U", "program": "dft", "energy_above_hull_meV_per_atom": 64, "magnetic_order": "ferrimagnetic"}, "notes_on_the_results": {"notes": ["The conductivity isn't settled, since in displacements as large as thermal motion's at 600 K the cubic forces are 33.2% of the harmonic ones, and we trust force constants of the lattice at rest only up to 30%. Its phonons' widths are on average 7.3% of their frequencies. The fitted force constants give no imaginary phonon.", "The solution itself came to 2.19 W/(m K), as a mean over directions. That and the figures below may be far off, and count as no values. In our tests, crystals that were too anharmonic mostly came out at 0.4 to 0.9 times their measured conductivities, but CuI at 4 times. The force constants were fitted to the forces in 98 randomly displaced supercells, without the long-range forces of Born charges, which need a gap.", "By direction, the solution came to 2.46 W/(m K) in the plane of a and b, and 1.66 along c.", "The forces are those of the ferrimagnetic state that was calculated, at 0 K. Heat that the spins carry is left out, and so is their scattering of phonons. That scattering would lower the lattice's part, above all where the spins are disordered. In r²SCAN+U the crystal has no gap, or one of under 0.1 eV. Heat that electrons carry, which is most of a good metal's, is left out, and so is their scattering of phonons. In our test, InAs, InSb and black phosphorus, whose calculated gaps are under 0.1 eV, came within 13% of their measured conductivities. Cu, TiC and θ-TaN came within 15% of the lattice's part in published calculations that have that scattering, but W was 4 times as high. Al was about 2 to 3.5 times as high as published even without it. TiN, HfN, TaC and NbC, which were checked for their high values, were 4 to 9 times as high as published lattice parts.", "The heat capacity is 2.71 MJ/(m³ K). In displacements as large as classical thermal motion's, the cubic forces are 33% of the harmonic ones. The strongest bonds set that figure, which says little of a loosely held atom. Over all the modes, most of which carry little heat, the phonons' widths are on average 7.3% of their frequencies, and would be 4.7% without four-phonon scattering. Four-phonon collisions make 9% of the scattering of those that carry the heat.", "Half of the heat is carried by phonons below 62 cm⁻¹, and nine tenths below 210, in a spectrum that reaches 476. Half is carried by free paths of over 9.2 nm, in modes that hold 1.3% of the heat capacity. Half is carried by phonons that are faster than 2.4 km/s, and half by those that live longer than 3.3 ps. These medians follow whichever modes still carry the heat, so more scattering can raise them.", "By frequency, in steps of 50 cm⁻¹ from zero, the shares of the heat are 37, 38, 9, 5, 4 and 2%, with 4% above 300. By branch, counted from the lowest at each wavevector, the first 6 carry 30, 24, 21, 4, 4 and 1%, and the other 15 together 15%.", "These are the 8 modes with the largest shares of the heat on this mesh of 1,690 wavevectors, each with its number of equivalent wavevectors, its frequency, speed and lifetime, and their joint share: branch 1 at q = (1/13, 0, 0), ×4, 15 cm⁻¹, 2.4 km/s, 53 ps, 3.1%; branch 1 at q = (1/13, 0, 1/5), ×8, 23 cm⁻¹, 2.8 km/s, 23 ps, 2.9%; branch 2 at q = (1/13, 0, 0), ×4, 20 cm⁻¹, 3.1 km/s, 31 ps, 2.9%; branch 3 at q = (1/13, 0, 1/5), ×8, 38 cm⁻¹, 4.6 km/s, 6.7 ps, 2.2%; branch 1 at q = (0, 0, 1/5), ×2, 12 cm⁻¹, 2.3 km/s, 110 ps, 2.2%; branch 2 at q = (0, 0, 1/5), ×2, 12 cm⁻¹, 2.3 km/s, 110 ps, 2.2%; branch 3 at q = (1/13, 1/13, 1/5), ×8, 50 cm⁻¹, 4.5 km/s, 7.2 ps, 2.1%; branch 3 at q = (0, 0, 1/5), ×2, 26 cm⁻¹, 4.9 km/s, 24 ps, 2.0%. The modes nearest Γ also stand for the longer waves that the mesh misses, so their shares, and those of the lowest frequencies, depend on the mesh.", "It would be 11% higher without four-phonon scattering, the same with one isotope of each element, and 1% lower by relaxation times, which treat every collision as resisting the flow. Tunnelling between modes gives 11% of it, or 0.25 W/(m K), which is left out of the shares of the heat above. Our own correction for the longest sound waves, which phono3py's mesh samples poorly, gives 9% of the conductivity. In grains of 100 nm, whose walls scatter every phonon, it is 1.83 W/(m K), or 84% as much. Of the heat in those grains, tunnelling aside, half is carried below 73 cm⁻¹ and nine tenths below 227, and the lowest three branches carry 69%. With the bulk crystal's tunnelling, the conductivity within such a grain is 2.14 W/(m K) along a, 2.14 along b and 1.22 along c. Tunnelling isn't calculated again for the mean values without four-phonon scattering, with one isotope of each element and in grains, but is held at 0.25 W/(m K).", "By the fitted force constants, the lowest optical mode at Γ is 97 cm⁻¹, moving the atoms mostly perpendicular to c, with 98% of its kinetic energy on Ba; and the lowest mode of the waves that double the cell, at the zone-boundary point q = (0, 0, 1), is 46 cm⁻¹, moving the atoms mostly perpendicular to c, with 67% of its kinetic energy on Ba, 17% on O and 16% on Ni.", "At 600 K its phonons are strongly damped. Heat then also shifts their frequencies, which is left out, and can change the value by a third or more.", "A separate calculation of its harmonic spectrum, by frozen waves, found no imaginary mode at its own wavevectors.", "The remaining notes are on the crystal's structure and ground state.", "The crystal comes out as a metal with its U, which suits insulators: a U favours moments, and an order of charges or orbitals that would open a gap can be missed."]}, "run_times": {"this_property": ["Drawing of randomly displaced supercells: 1 s on 4 vCPUs (Intel Xeon).", "r²SCAN+U single point, 102 runs (spin-polarised): from 22 s (21 atoms, 60 k-points) to 2.0 min (35 atoms, 80 k-points) on 16 vCPUs (AMD EPYC), summing to 74 min.", "phono3py and FourPhonon, phonon Boltzmann transport with three-phonon scattering and randomly sampled four-phonon processes, after a fit of force constants to given forces (7 atoms, 1,690 three-phonon q-points): 4.0 min on 16 vCPUs (Intel Xeon).", "Together these used 21 vCPU-hours."]}}